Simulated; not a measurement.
{"formula": "CaC2", "space_group": "R-3m", "property": "electric field gradients and quadrupole couplings", "method": {"name": "r²SCAN", "program": "dft", "known_error": "In our tests on 74 crystals, 83 quadrupole couplings of various elements lay typically 10% from the measured ones, and within 25% four times in five, though small ones can be far off."}, "notes": ["The gradients are for atoms at rest. Vzz is the tensor's principal value of largest size. A coupling is the size of eQVzz/h, for the isotope's tabulated quadrupole moment Q (Stone, IAEA, INDC(NDS)-0833, 2021).", "The remaining notes are on the crystal's structure and ground state.", "The gap in r²SCAN is typically 20 to 30% too narrow, by our tests."], "values": {"sites": {"Ca": {"Vzz_1e21_V_per_m2": 2.43, "asymmetry": 0.0, "Vzz_axis": "along c", "isotope": "43Ca", "quadrupole_coupling_size_MHz": 2.4, "highest_NQR_line_MHz": 0.513}, "C": {"Vzz_1e21_V_per_m2": -6.69, "asymmetry": 0.0}}}, "structure": {"cell": {"a": 3.862, "c": 11.784}, "sites": [["Ca", "3a", 0, 0, 0], ["C", "6c", 0, 0, 0.4471]], "relaxed_in": "r²SCAN", "starting_structure": "a calculated one from the Materials Project"}, "ground_state": {"method": "r²SCAN", "program": "dft", "energy_above_hull_meV_per_atom": 142, "magnetic_order": "none"}, "notes_on_the_results": {"notes": ["The remaining notes are on the crystal's structure and ground state.", "Another structure of this formula, one from the Materials Project in space group C2/c, lies 52 meV per atom below the crystal."]}, "run_times": {"this_property": ["r²SCAN single point with electric field gradients (3 atoms, 800 k-points): 5 s on 4 vCPUs (Intel Xeon)."]}}